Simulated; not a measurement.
{"formula": "C16H24Mn3N22O10", "space_group": "P-1", "property": "magnetocrystalline anisotropy and orbital moments", "method": {"name": "r²SCAN with spin–orbit coupling, in the projected form, by second variation, without the spins' canting", "program": "dft", "known_error": "On insulators with first-row d³ or high-spin d⁵ ions in our tests, it missed the measured anisotropy by up to 0.35 meV per magnetic atom. On eight of those in the DFT code, second variation missed by up to 0.13 meV, which was half of that crystal's measured value, and gave the wrong sign for one with a tiny anisotropy. r²SCAN has no unique form for spins that can tilt. On 60 random magnets with small cells, in the DFT code but with older PAW data and coarser k-meshes, the spin–orbit part in its multicollinear form, which we trust less, differed from the projected form's by a median of 21%, and had the other sign for 6."}, "notes": ["These values belong to the calculated collinear order, which may well not be the real one, and another order would have others.", "In the calculated order, spins are opposed in all of the Mn1–Mn2 pairs at 3.62 Å. An element's sites are numbered as they come in the structure. The real crystal's pattern can be another.", "The anisotropy is for 0 K, and includes the dipolar energy.", "The remaining notes are on the crystal's structure and ground state.", "r²SCAN makes azides too stable beside N₂. So an azide can seem stable though the real one would release energy by giving off N₂.", "Without a U, the gap in r²SCAN+rVV10 of a compound with moments on an open d shell can be several times too narrow.", "r²SCAN+rVV10 can choose the wrong magnetic order, or give one to a crystal that really has none."], "caution": "The crystal's structure or ground state is in some doubt; see the notes after the results.", "values": {"anisotropy_constant_MJ_per_m3": 0.014, "anisotropy_energy_meV_per_magnetic_atom": 0.022, "easy_axis": "[−0.71 0.81 1]", "hard_axis": "[0.61 1 −0.79]", "direction_is_clear_of_the_known_error": false}, "structure": {"cell": {"a": 7.336, "b": 10.321, "c": 11.088, "alpha": 62.11, "beta": 79.85, "gamma": 83.97}, "sites": [["Mn", "1a", 0, 0, 0], ["Mn", "2i", 0.2007, 0.3502, 0.7556], ["C", "2i", 0.2071, 0.0384, 0.5957], ["C", "2i", 0.2025, 0.8399, 0.5289], ["C", "2i", 0.2462, 0.9829, 0.4947], ["C", "2i", 0.2548, 0.7878, 0.4332], ["C", "2i", 0.3317, 0.0712, 0.3623], ["C", "2i", 0.3484, 0.8766, 0.3052], ["C", "2i", 0.3588, 0.1264, 0.0198], ["C", "2i", 0.4667, 0.1142, 0.1311], ["O", "2i", 0.0943, 0.3042, 0.1447], ["O", "2i", 0.1695, 0.4943, 0.853], ["O", "2i", 0.2567, 0.0224, 0.0494], ["O", "2i", 0.3896, 0.2374, 0.9054], ["O", "2i", 0.4913, 0.3922, 0.2266], ["N", "1g", 0, 0.5, 0.5], ["N", "1h", 0.5, 0.5, 0.5], ["N", "2i", 0.0373, 0.7643, 0.0876], ["N", "2i", 0.0213, 0.484, 0.6087], ["N", "2i", 0.1194, 0.0467, 0.7835], ["N", "2i", 0.1198, 0.9612, 0.7246], ["N", "2i", 0.1571, 0.6872, 0.0647], ["N", "2i", 0.2032, 0.1702, 0.6947], ["N", "2i", 0.2598, 0.1686, 0.5751], ["N", "2i", 0.2687, 0.6113, 0.0418], ["N", "2i", 0.3802, 0.0168, 0.2714], ["N", "2i", 0.4512, 0.4556, 0.6188], ["H", "2i", 0.0242, 0.2186, 0.1666], ["H", "2i", 0.0695, 0.5688, 0.8465], ["H", "2i", 0.1289, 0.3558, 0.0446], ["H", "2i", 0.1305, 0.7698, 0.6301], ["H", "2i", 0.2258, 0.6771, 0.4585], ["H", "2i", 0.2882, 0.5409, 0.8386], ["H", "2i", 0.365, 0.1848, 0.326], ["H", "2i", 0.4002, 0.8395, 0.2289], ["H", "2i", 0.3963, 0.9313, 0.8877], ["H", "2i", 0.4128, 0.4611, 0.1598], ["H", "2i", 0.472, 0.4232, 0.2984], ["H", "2i", 0.4821, 0.2214, 0.1234]], "relaxed_in": "r²SCAN+rVV10", "starting_structure": "a measured one from the Crystallography Open Database"}, "ground_state": {"method": "r²SCAN+rVV10", "program": "dft", "energy_above_hull_meV_per_atom": 265, "magnetic_order": "antiferromagnetic"}, "notes_on_the_results": {"notes": ["Spin–orbit coupling is added to the collinear state by second variation. In r²SCAN the spin moments within atomic spheres are Mn1 ±4.11, Mn2 ±4.13 μB. Without spin–orbit coupling, and on a rough k-mesh, the gap is about 1.2 eV.", "The easiest direction comes out as [−0.71 0.81 1]. Spins along [1 −0.26 0.33] cost 0.0217 meV per magnetic atom more, and along [0.61 1 −0.79], the hardest, 0.0775. The barrier between the first two is K = 0.0143 MJ/m³. K is less than semilocal functionals usually miss by in an insulator, so which direction is easier isn't settled.", "In meV per magnetic atom, the energy along [1 −0.26 0.33] less that along [−0.71 0.81 1] is made of +0.0204 from spin–orbit coupling in second variation and +0.0014 from the dipolar fields between the atoms (without a sample's shape). Half the change in each element's spin–orbit energy is Mn +0.0164, C −0.0002, O +0.0003, N +0.0037, H +0.0000. That splits what two elements cause together equally between them, and would add up to the first part if second order were exact.", "Orbital moments projected on orthogonalised (Löwdin) atomic orbitals are all under 0.002 μB.", "The dipolar part is summed over the spin density of the run without spin–orbit coupling. It leaves out each atom's field on itself, taking an atom to be all the points that lie nearest to it. With touching spheres as the atoms, it would be +0.0062 meV per magnetic atom, in place of +0.0014.", "In its projected form, r²SCAN sees the spin density only along the direction that is being tested, so a tilt of the spins away from that direction has no exchange field. Symmetry lets the spins cant when they lie along some of these directions. The projected form leaves out the energy of that canting, which can exceed the whole anisotropy, and reverse its sign. Second variation in the multicollinear form, which includes canting but can also give an ion a false anisotropy, above all one of spin ½, would make the whole energy along [1 −0.26 0.33] less that along [−0.71 0.81 1] +0.0359 meV per magnetic atom, in place of +0.0217.", "The finest k-mesh has 48 points, with a smearing of 0.05 eV. The directions are compared by their free energies at that smearing. The PAW data and the cutoff, of 594 eV, are the defaults of the DFT code.", "The remaining notes are on the crystal's structure and ground state.", "Its volume ends 7% smaller than in the measured structure from which it began."]}, "run_times": {"this_property": ["r²SCAN single point (150 atoms, 6 k-points, spin-polarised): 41 s on 16 vCPUs (Intel Xeon).", "NumPy and SciPy, dipolar sum over the spin density: 2.7 min on 16 vCPUs (Intel Xeon).", "r²SCAN single point with force-theorem magnetic anisotropy, continued from the converged state, 3 runs (150 atoms, 6 k-points, spin-polarised): from 4.3 min to 21 min (48-point k-mesh for the non-self-consistent bands) on 16 vCPUs (Intel Xeon), summing to 38 min.", "Together these used 11 vCPU-hours."]}}